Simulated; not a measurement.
{"formula": "AgAl3As2Se2", "space_group": "P-4m2", "property": "point defect", "of": {"defect": "Ag vacancy"}, "method": {"name": "DD-RSH-CAM supercell at one k-point, with the atoms held where r²SCAN left them after a search in PBEsol, and corrected for its size", "program": "VASP 6.6.1, with our DFT code for the band gap and the permittivities, and pydefect 0.10.1 for the correction", "known_error": "This sort of defect wasn't checked systematically, but donors' levels deeper than 0.1 eV were 0.4 eV from measured ones on average, and anion vacancies' 0.2 eV."}, "notes": ["Charges from +1 to −1 were calculated, in a supercell of 64 atoms whose images lie 11.3 Å apart. There, at one mean-value k-point, away from Γ, VASP relaxed six defect structures with PBEsol, and then, with r²SCAN, the best at each charge that the defect held. A relaxation stops, often at its first step in the second functional, once it is predicted to gain under 4 meV more in the first or 8 meV in the second, and that gain is counted. One that runs out of steps may have up to 50 meV left. The size correction (after Kumagai and Oba) uses a static permittivity of 8.9 to 9.4 by axis.", "The remaining notes are on the crystal's structure and ground state.", "r²SCAN puts Cu's and Ag's filled d levels too high, so such a compound's gap is typically 0.6 to 1.1 eV too narrow, and can close."], "caution": "Some of these results are doubtful; see the notes after them.", "structure": {"cell": {"a": 3.989, "c": 11.963}, "sites": [["Ag", "1a", 0, 0, 0], ["Al", "1d", 0, 0, 0.5], ["Al", "2f", 0.5, 0.5, 0.2622], ["As", "2g", 0, 0.5, 0.3806], ["Se", "2g", 0, 0.5, 0.8536]], "relaxed_in": "r²SCAN", "starting_structure": "a calculated one, made by putting other elements into a structure from the Materials Project or the Crystallography Open Database and relaxing it with the learned potential PET-OMat"}, "values": {"host_band_gap_eV": 2.44, "stable_charges": [0, -1], "further_charges_may_be_stable": true, "transition_levels": [{"charges": "0/-1", "above_valence_band_eV": null, "below_conduction_band_eV": null}]}, "ground_state": {"method": "r²SCAN", "program": "our DFT code", "energy_above_hull_meV_per_atom": 18, "magnetic_order": "none"}, "notes_on_the_results": {"notes": ["VASP then ran DD-RSH-CAM on two of the defect's structures and on the perfect cell, with the atoms held. Those are the states that were stable in r²SCAN or might become so, and the hybrid hasn't tested any other charge. The valence-band top is the perfect cell's highest level, moved by r²SCAN's step from its k-point to the true top, and the gap of 2.4 eV is DD-RSH-CAM's by our DFT code. DD-RSH-CAM's share of exact exchange falls from 100% at short range to 14% at long range, which is the inverse of the crystal's electronic permittivity, and is half way between at 0.4 Å.", "As the Fermi level rises through the gap, the defect's charge goes from 0 to −1. (0/−1) isn't settled: at a charge of 0, the search for a trapped hole found only one that has at most a quarter of its orbital on any one atom, and whose depth this method can't give. Such a carrier can still be a small polaron that one atom shares with its neighbours. By r²SCAN or r²SCAN+rVV10, with the self-interaction taken out, most that we examined had over two thirds of their orbital on seven atoms. It isn't known whether the defect can turn positive.", "Counting from the valence-band top, the study from r²SCAN's energies, in HSE06's gap of 2.1 eV, has (0/−1) not settled.", "At a charge of −1, its 4 nearest Se (at first 2.65 Å away) move about 0.15 Å inwards.", "In DD-RSH-CAM some of the charge is in a band at a charge of 0, so that state is left out.", "These further numbers aren't settled. A state at a charge of 0 isn't counted, since some of the charge is in a band. If it is counted, then by DD-RSH-CAM's own states, at 0 and −1, (0/−1) lies 0.34 eV above the valence-band top. The energy of a hole in a wide orbital depends on the cell. At its one k-point, the perfect crystal's highest filled level lies 0.07 eV below the valence-band top, and the hole gains up to 0.22 eV by exchange with itself."]}, "run_times": {"this_property": ["Our DFT code, r²SCAN DFPT permittivity and Born charges with their ground state (8 atoms, 100 k-points, further k-points of its own for the field's response): 1.7 min on 4 vCPUs (Intel Xeon).", "Our DFT code, RPA@r²SCAN dielectric matrix at one q-point with its ground state (8 atoms, 4 k-points, 794 empty bands, 150 eV screening cutoff): 13 s on 16 vCPUs (AMD EPYC).", "Our DFT code, DD-RSH-CAM single point (8 atoms, 50 k-points): 36 s on 16 vCPUs (AMD EPYC).", "Our DFT code, DD-RSH-CAM's screened stand-in single point with band energies (8 atoms, 50 k-points, bands at 2 k-points): 74 s on 16 vCPUs (AMD EPYC).", "Our DFT code, r²SCAN single point (8 atoms, 50 k-points): 8 s on 4 vCPUs (AMD EPYC).", "Our DFT code, HSE06 single point with band energies (8 atoms, 50 k-points, bands at 2 k-points): 29 s on 16 vCPUs (AMD EPYC).", "Our DFT code, r²SCAN single point with band energies (8 atoms, 150 k-points, bands at 4 k-points): 11 s on 4 vCPUs (AMD EPYC).", "Our DFT code, r²SCAN DFPT Γ-point phonons, permittivity and Born charges with their ground state (8 atoms, 100 k-points, further k-points of its own for the field's response): 30 s on 16 vCPUs (AMD EPYC).", "pydefect, finite-size charge corrections, 10 runs: 2 to 5 s each on 4 vCPUs, summing to 27 s.", "Its runs, timed or not, include those on the perfect crystal, and the semilocal search for the defect's structures."]}}